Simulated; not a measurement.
{"material": "amorphous Ti₉₂Hf₈ oxide", "family": "optical oxide films and glasses", "design": {"base": "Ti", "second": "Hf", "second_percent": 8, "third": null, "third_percent": 0, "fourth": null, "fourth_percent": 0}, "nominal_atomic_percent": {"Hf": 2.67, "O": 66.67, "Ti": 30.67}, "method": "One cell of this glass, which learned potentials quenched from the melt and DFT then relaxed. One cell's values scatter about the glass's. Springs kept the hot anions from pairing. So fast a quench leaves more disorder than a real glass has, and the composition may really crystallise or unmix. VASP then calculated the cells in r²SCAN+rVV10 at one k-point, without spin. A learned potential proposes how the ions follow a strain or a field, and directions in which it slides are pinned. That can leave one cell's modulus a fifth too high. The moduli are Voigt's averages, an upper bound. Neighbours are counted within 1.32 times the cation's usual distance to its three nearest anions, and their means are over the cations. The mean bond length averages each kind of bond's median. The formation energy is from the elements' crystals and molecules, with no correction. The electrons' responses are plain r²SCAN's. The spectrum is of independent electrons on a finer mesh, with the empty bands raised by HSE06's shift. Tauc's line is fitted where α is 30,000 to 200,000 per cm, and no gap is given where it ends well below the cells' lowest transitions. The index is at 633 nm, from ε∞ in a finite field, with that spectrum's dispersion.", "check_against_measurements": {"summary": "Against measurements on dense films and bulk glasses of oxides and oxynitrides, this method's mean error, and its root-mean-square error in a change, were: density 1% low and 5% (45 cases); Young's modulus 18% low and 21% (29 cases); index 1% high and 3% (34 cases); dielectric constant κ 3% low and 37% (76 cases); Tauc gap 13% low and 23% (31 cases, and 1 with no value). Over amorphous materials of all sorts, they were 1% high and 2% for 50 bond lengths, and 1% high and 13% for 53 coordination numbers. No formation energy or thermal conductivity was compared.", "properties": {"density": {"bar": "met", "least_change_taken_as_resolved": "12%"}, "Young's modulus": {"bar": "missed, with an error in a change of 21% (23% among films), against a bar of 11% and 64% for predicting no change", "least_change_taken_as_resolved": "26%"}, "refractive index": {"bar": "missed, with an error in a change of 4.1% among films, against a bar of 3.5% and 19% for predicting no change", "least_change_taken_as_resolved": "7%"}, "dielectric constant κ": {"bar": "missed, with an error in a change of 37% (45% among films), against a bar of 15% and 90% for predicting no change", "least_change_taken_as_resolved": "57%"}, "Tauc gap": {"bar": "missed, with an error in a change of 23%, against a bar of 9% and 39% for predicting no change", "least_change_taken_as_resolved": "26%"}, "mean bond length": {"bar": "missed, with an error in a change of 2.7% among films, against a bar of 2% and 22% for predicting no change", "least_change_taken_as_resolved": "4%"}, "mean coordination number": {"bar": "missed, with an error in a change of 13% (15% among films), against a bar of 10% and 69% for predicting no change", "least_change_taken_as_resolved": "17%"}}}, "atoms_in_the_cell": {"Hf": 3, "O": 66, "Ti": 30}, "density_g_per_cm3": 4.488, "youngs_modulus_gpa": 112.398, "mean_coordination": 5.788, "mean_bond_length_angstrom": 1.967, "formation_energy_ev_per_atom": -3.325, "static_dielectric_constant": 28.787, "refractive_index": 2.404, "tauc_gap_ev": 3.926, "bulk_modulus_gpa": 119.755, "shear_modulus_gpa": 41.828, "electronic_dielectric_constant": 5.433, "hse06_gap_between_levels_at_gamma_ev": 3.865, "failures": [], "structure_from_the_learned_potential": {"cubic_cell_side_angstrom": 10.354, "positions_angstrom": {"Hf": [[1.568, 8.908, 3.19], [7.062, 7.516, 7.269], [6.656, 2.853, 8.163]], "O": [[5.844, 1.381, 6.971], [10.348, 3.199, 6.767], [8.628, 3.401, 8.897], [4.378, 2.385, 1.897], [0.48, 6.512, 8.706], [2.028, 7.979, 1.358], [5.19, 10.09, 4.763], [3.103, 1.481, 5.796], [6.194, 1.882, 3.773], [8.771, 8.309, 8.085], [3.21, 10.142, 7.736], [5.638, 7.871, 3.769], [0.612, 9.345, 7.203], [8.836, 5.73, 4.754], [0.705, 4.036, 9.059], [5.429, 6.634, 8.276], [4.025, 4.679, 0.686], [2.735, 4.424, 6.494], [0.972, 2.783, 2.125], [2.347, 2.558, 10.309], [9.076, 5.787, 10.339], [7.688, 6.361, 2.421], [0.559, 5.72, 3.07], [6.65, 4.304, 4.024], [6.556, 1.643, 9.953], [0.448, 10.349, 2.165], [1.339, 3.793, 4.571], [2.435, 0.164, 0.285], [4.529, 10.261, 9.704], [8.294, 1.148, 2.055], [3.505, 5.24, 8.742], [3.41, 4.82, 3.204], [1.039, 6.455, 5.847], [3.857, 6.341, 5.457], [9.144, 0.99, 7.678], [9.152, 2.854, 4.163], [2.647, 7.167, 3.649], [6.283, 4.418, 9.788], [7.621, 8.43, 5.594], [1.676, 1.711, 7.896], [7.795, 3.099, 6.395], [4.419, 3.191, 4.879], [3.416, 9.65, 2.62], [1.669, 5.655, 0.65], [10.268, 1.241, 10.049], [9.752, 7.857, 1.592], [2.843, 7.601, 7.593], [6.316, 9.072, 8.537], [0.518, 8.848, 9.739], [6.249, 6.131, 5.962], [5.758, 9.279, 1.179], [8.142, 0.546, 4.995], [3.929, 7.817, 9.864], [5.023, 8.376, 6.507], [0.598, 1.136, 5.465], [6.495, 3.628, 1.721], [10.244, 8.249, 4.116], [8.869, 4.052, 1.982], [8.252, 5.758, 7.475], [5.514, 4.084, 7.114], [8.325, 9.746, 10.315], [7.759, 8.974, 2.795], [6.56, 6.713, 0.361], [4.453, 2.508, 9.037], [4.524, 6.958, 1.654], [2.494, 9.232, 5.076]], "Ti": [[1.163, 1.378, 0.972], [7.445, 4.846, 5.568], [9.613, 9.68, 8.669], [4.316, 8.733, 8.246], [6.345, 7.666, 2.075], [4.47, 5.485, 7.037], [7.617, 5.111, 0.961], [5.152, 3.021, 0.436], [8.989, 9.885, 1.688], [4.211, 8.2, 4.892], [1.777, 2.913, 6.138], [2.229, 5.519, 4.857], [9.421, 6.829, 3.432], [1.139, 7.519, 7.312], [2.352, 4.389, 9.853], [4.974, 3.592, 3.302], [3.703, 9.207, 0.92], [0.02, 3.88, 3.118], [4.999, 1.476, 5.427], [0.504, 7.299, 0.28], [1.866, 0.101, 6.316], [6.996, 9.567, 4.459], [10.203, 2.398, 8.518], [6.443, 10.161, 10.014], [2.941, 6.139, 2.048], [4.906, 6.119, 10.039], [9.451, 5.163, 8.688], [3.163, 1.209, 9.102], [9.133, 1.791, 5.826], [7.656, 2.625, 2.984]]}}, "structure_relaxed_by_dft": {"cubic_cell_side_angstrom": 10.386, "positions_angstrom": {"Hf": [[1.578, 8.929, 3.204], [7.066, 7.549, 7.274], [6.695, 2.866, 8.186]], "O": [[5.867, 1.403, 6.976], [0.014, 3.177, 6.775], [8.672, 3.429, 8.905], [4.413, 2.429, 1.905], [0.466, 6.561, 8.737], [2.023, 7.993, 1.366], [5.226, 10.116, 4.77], [3.116, 1.476, 5.826], [6.239, 1.882, 3.787], [8.772, 8.364, 8.098], [3.234, 10.195, 7.767], [5.614, 7.88, 3.761], [0.637, 9.376, 7.267], [8.887, 5.697, 4.757], [0.707, 4.077, 9.055], [5.447, 6.64, 8.298], [4.033, 4.707, 0.684], [2.766, 4.418, 6.513], [0.953, 2.779, 2.146], [2.333, 2.569, 10.353], [9.087, 5.808, 10.372], [7.727, 6.41, 2.444], [0.609, 5.728, 3.098], [6.664, 4.312, 4.043], [6.588, 1.643, 9.957], [0.443, 10.355, 2.161], [1.353, 3.808, 4.6], [2.42, 0.156, 0.274], [4.538, 10.306, 9.757], [8.341, 1.16, 2.06], [3.51, 5.266, 8.761], [3.439, 4.863, 3.228], [1.056, 6.473, 5.862], [3.85, 6.368, 5.501], [9.182, 1.005, 7.713], [9.188, 2.84, 4.178], [2.661, 7.195, 3.66], [6.297, 4.413, 9.807], [7.635, 8.437, 5.587], [1.696, 1.727, 7.927], [7.835, 3.106, 6.413], [4.418, 3.18, 4.873], [3.41, 9.695, 2.612], [1.672, 5.667, 0.63], [10.303, 1.274, 10.089], [9.776, 7.857, 1.617], [2.834, 7.654, 7.621], [6.312, 9.082, 8.575], [0.46, 8.897, 9.818], [6.272, 6.148, 5.97], [5.766, 9.279, 1.165], [8.174, 0.545, 5.024], [3.948, 7.844, 9.879], [5.042, 8.397, 6.529], [0.608, 1.114, 5.492], [6.543, 3.632, 1.716], [10.279, 8.258, 4.122], [8.91, 4.111, 2.038], [8.273, 5.796, 7.497], [5.554, 4.089, 7.131], [8.33, 9.792, 10.348], [7.753, 9.028, 2.786], [6.551, 6.691, 0.405], [4.456, 2.517, 9.086], [4.5, 7.009, 1.642], [2.503, 9.251, 5.092]], "Ti": [[1.158, 1.372, 0.987], [7.473, 4.857, 5.588], [9.627, 9.723, 8.694], [4.313, 8.759, 8.26], [6.356, 7.692, 2.09], [4.491, 5.481, 7.056], [7.651, 5.132, 1.001], [5.188, 3.044, 0.423], [9.011, 9.914, 1.685], [4.216, 8.205, 4.913], [1.821, 2.908, 6.159], [2.238, 5.542, 4.858], [9.479, 6.821, 3.446], [1.128, 7.541, 7.325], [2.359, 4.392, 9.868], [4.991, 3.625, 3.315], [3.715, 9.227, 0.919], [0.036, 3.884, 3.163], [5.025, 1.472, 5.429], [0.495, 7.332, 0.293], [1.878, 0.093, 6.341], [7.035, 9.615, 4.47], [10.249, 2.418, 8.543], [6.447, 10.188, 10.035], [2.945, 6.156, 2.035], [4.908, 6.141, 10.057], [9.473, 5.204, 8.716], [3.169, 1.208, 9.147], [9.179, 1.802, 5.838], [7.685, 2.629, 2.988]]}}, "run_times": ["melt and quench on the learned potential PET-MAD-S 1.6 (with VASP's single points, to correct its pressure), 6 runs (99 to 102 atoms): 7,616 to 8,201 s each on 4 vCPUs (AMD EPYC).", "r²SCAN+rVV10 relaxation in VASP, 6 runs (99 to 102 atoms): 406 to 2,231 s each on 16 vCPUs (AMD EPYC).", "r²SCAN response to a field in VASP, 4 runs (99 to 102 atoms): 1,002 to 2,560 s each on 16 vCPUs (AMD EPYC, Intel Xeon).", "r²SCAN+rVV10 force constants in VASP, 4 runs (99 to 102 atoms): 682 to 906 s each on 16 vCPUs (AMD EPYC, Intel Xeon).", "r²SCAN+rVV10 elastic constants in VASP, 6 runs (99 to 102 atoms): 936 to 3,111 s each on 16 vCPUs (AMD EPYC, Intel Xeon).", "HSE06 levels in VASP, 4 runs (99 to 102 atoms): 179 to 318 s each on 16 vCPUs (AMD EPYC, Intel Xeon).", "r²SCAN optical spectrum in VASP, 4 runs (99 to 102 atoms): 873 to 1,108 s each on 16 vCPUs (AMD EPYC)."]}